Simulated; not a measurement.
{"formula": "SrAu2S2", "space_group": "I4_1/amd", "property": "Mössbauer parameters", "of": {"nucleus": "197Au"}, "method": {"name": "r²SCAN+rVV10", "program": "dft", "known_error": "Those of linear gold(I) were 11 to 38% too small, and those of square-planar gold(III) up to 1.9 mm/s off, most of all where the measured one is near zero."}, "notes": ["Spin–orbit coupling is left out, which can move the gradients at and beside Au. In our tests it moved some heavy elements' by next to nothing, and Bi's in Bi₂Se₃ by over half.", "The remaining notes are on the crystal's structure and ground state.", "The gap in r²SCAN+rVV10 is typically 20 to 30% too narrow, by our tests.", "With spin–orbit coupling a gap in r²SCAN+rVV10 is usually too narrow, so it needn't be nearer the real one than the gap without."], "structure": {"origin_choice": 2, "cell": {"a": 6.139, "c": 12.59}, "sites": [["Sr", "4a", 0, 0.75, 0.125], ["Au", "8d", 0, 0, 0.5], ["S", "8e", 0, 0.25, 0.1123]], "relaxed_in": "r²SCAN+rVV10", "starting_structure": "a calculated one, made by putting other elements into a structure from the Materials Project or the Crystallography Open Database and relaxing it with the learned potential PET-OMat"}, "values": {"sites": {"Au": {"isomer_shift_mm_per_s": null, "quadrupole_splitting_mm_per_s": -5.23, "Vzz_1e21_V_per_m2": -48.4, "asymmetry": 0.34, "Vzz_axis": "towards a neighbouring S"}}}, "ground_state": {"method": "r²SCAN+rVV10", "program": "dft", "energy_above_hull_meV_per_atom": 6, "magnetic_order": "none"}, "notes_on_the_results": {"notes": ["The parameters are for atoms at rest. Velocities are for the γ ray of 77.3 keV. The splitting has the sign of eQVzz, for the ground level's tabulated quadrupole moment Q of +547 mb (Stone, IAEA, INDC(NDS)-0833, 2021).", "At Au the isomer shift comes out as +2.02 mm/s.", "By Löwdin's projections in the DFT code, Au's d orbitals hold 9.68 electrons, and dxy + dx²−y² − (dxz + dyz)/2 − dz² is +0.23, with z along the axis of Vzz. These counts move charge from anions to cations, so they compare only between sites with like neighbours, and to about 0.03 electron. A positive imbalance makes Vzz more positive, but uneven p orbitals, which aren't counted, often outweigh it.", "The isomer shift is against a source in Pt, from the density at the nucleus by a straight line that is fitted to the measured shifts of 12 sites. It misses those by nearly a fifth of their range, so the shift isn't given as a value."]}, "run_times": {"this_property": ["r²SCAN+rVV10 single point with electric field gradients (10 atoms, 144 k-points): 17 s on 4 vCPUs (Intel Xeon).", "r²SCAN+rVV10 single point (10 atoms, 144 k-points): 21 s on 4 vCPUs (AMD EPYC).", "Together these used 2.5 vCPU-minutes."]}}